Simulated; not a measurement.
{"formula": "Bi2CrO6", "space_group": "P4_2/mnm", "property": "relaxed structure and formation energy", "method": {"name": "r²SCAN", "program": "dft", "known_error": "On oxides and halides in our tests, it missed measured formation enthalpies by 0.07 eV per atom and volumes by 1% on average. Its competing phases and elements may have used any of our builds. Put on one zero, their energies agreed within 0.13 meV per atom in nine of ten, but about one magnetic run in fifty ended in another state."}, "notes": ["A learned potential took the relaxation's first steps, and DFT finished it. No distortion of lower symmetry was looked for, except any that an order of spins or orbitals brings, so the crystal may be unstable against one.", "The hull is built from a list of measured and predicted phases of these elements, in the same method. Most of those were relaxed by a learned potential and then loosely by DFT, which in a few left the potential's cell as it was.", "In our tests the cohesive energies of 22 transition metals missed by 0.4 eV per atom on average, and a compound carries its elements' errors in proportion.", "Without spin–orbit coupling, which lowers free atoms of Tl, Pb, Bi and Po, the cohesive energy is too high.", "A label such as O1 counts that element's sites, in the structure's order.", "A non-collinear magnetic order, of which none was calculated, may be lower.", "Without a U, r²SCAN can turn an insulating oxide or halide with moments into a metal.", "r²SCAN can give a metal moments that are too large, or that the real one lacks, and can choose the wrong order."], "caution": "Some of these results are doubtful; see the notes after them.", "values": {"formation_energy_eV_per_atom": -1.346, "energy_above_hull_meV_per_atom": 242, "cohesive_energy_eV_per_atom": 4.13, "band_gap_eV": 0.0, "states_at_fermi_level_per_eV_per_atom": 0.11, "unenhanced_sommerfeld_coefficient_mJ_per_K2_per_mol_of_atoms": 0.26, "density_g_per_cm3": 8.1, "volume_Å3_per_atom": 12.9, "magnetic_order": "antiferromagnetic", "kind_of_order_is_decided_in_this_method": true, "net_moment_μB_per_formula_unit": 0.0, "formation_energy_with_spin_orbit_eV_per_atom": -1.237, "band_gap_with_spin_orbit_eV": 0.0, "states_at_fermi_level_with_spin_orbit_per_eV_per_atom": 0.11, "dimensions_of_bonding": 3, "is_polar": false, "nearest_neighbours_Å": {"Cr–O": 1.97, "Bi–O": 2.17}, "neighbours": {"Bi": "6 O (2 at 2.17 and 4 at 2.18 Å) [BiO₆ octahedron, angles 71 to 103°]", "Cr": "6 O (4 at 1.97 and 2 at 2.00 Å) [CrO₆ octahedron, angles 80 to 100°]", "O1": "1 Cr at 2.00 Å and 2 Bi at 2.18 Å", "O2": "1 Cr at 1.97 Å and 2 Bi at 2.17 and 2.18 Å"}, "shortest_distances_of_other_pairs_Å": {"Bi–Bi": 3.28, "Bi–Cr": 3.29}, "lowest_mixture_of_other_formulas": [{"formula": "Bi6Cr2O15", "space_group": "Ccc2", "share_of_atoms": 0.767, "formation_energy_eV_per_atom": -1.559, "structure_is_from": "the Materials Project"}, {"formula": "Bi2Cr4O15", "space_group": "P-1", "share_of_atoms": 0.233, "formation_energy_eV_per_atom": -1.683}], "energy_above_that_mixture_meV_per_atom": 242}, "measured": ["Measured on Bi2CrO6 (phase not stated): band gap 2.05 eV."], "structure": {"cell": {"a": 4.853, "c": 9.856}, "sites": [["Bi", "4e", 0, 0, 0.3338], ["Cr", "2a", 0, 0, 0], ["O", "4f", 0.2912, 0.2912, 0], ["O", "8j", 0.316, 0.316, 0.3466]], "relaxed_in": "r²SCAN", "before_relaxation": {"source": "a calculated one from the Open Quantum Materials Database", "space_group": "P4_2/mnm", "cell": {"a": 4.843, "c": 9.969}, "sites": [["Bi", "4e", 0, 0, 0.3342], ["Cr", "2a", 0, 0, 0], ["O", "4f", 0.294, 0.294, 0], ["O", "8j", 0.3146, 0.3146, 0.3432]]}}, "notes_on_the_results": {"notes": ["The values with spin–orbit coupling rest on a further run, with no atom moved and the spins started along c. All the others leave it out. In our tests on four compounds of Pb, formation energies lay 0.12 eV per atom below measured enthalpies on average without the coupling, and 0.03 below with it. The coupling's change in the states at the Fermi level is only rough, above all near a band's edge, since its tetrahedra aren't corrected for the bands' curvature.", "The states at the Fermi level are averaged over about 0.1 eV. Its bands overlap so little that this average may be what gives it most of them, so they and the Sommerfeld coefficient are only rough.", "Through its 6 O, Bi shares edges with 1 Bi and 1 Cr, and corners with 4 Bi (Bi–O–Bi 122°) and 4 Cr. Through its 6 O, Cr shares edges with 2 Bi, and corners with 8 Bi.", "The formation energy is relative to rhombohedral Bi, antiferromagnetic bcc Cr and O₂ molecules.", "Another structure of this formula, one built by analogy with a form of Bi₂WO₆, in space group Aea2, lies 218 meV per atom below the crystal. That structure has a formation energy of −1.564 eV per atom and 13.8 Å³ per atom, and is listed with 18 atoms in its primitive cell. On its own mesh of k-points, that structure's gap is 1.9 eV in r²SCAN.", "It has no gap, as the valence and conduction bands overlap, by at least 0.07 eV.", "With spin–orbit coupling it has no gap, as the valence and conduction bands overlap by at least 0.08 eV. Without it there is none, as they overlap by at least 0.07 eV. The two overlaps come from different k-points, so a change in them needn't all be the coupling's."]}, "run_times": {"relaxation_and_ground_state": ["The learned potential PET-OMat, first guess at the structure, which DFT may not use (18 atoms): 14 s on 4 vCPUs (AMD EPYC).", "r²SCAN single point, 6 runs (18 atoms): from 9 s (72 k-points, spin-polarised, light settings) to 18 s (384 k-points) on 4 vCPUs (AMD EPYC), summing to 79 s.", "r²SCAN single point, 6 runs (spin-polarised): from 11 s (36 atoms, 36 k-points, light settings) to 53 s (36 atoms, 192 k-points) on 16 vCPUs (AMD EPYC), summing to 2.2 min.", "r²SCAN relaxation, 3 runs: from 13 s (18 atoms, 192 k-points, spin-polarised, 5 steps) to 77 s (36 atoms, 90 k-points, spin-polarised, 7 steps) on 16 vCPUs (AMD EPYC), summing to 1.8 min.", "r²SCAN single point with band energies, 3 runs (36 atoms, 192 k-points, spin-polarised): from 1.7 min (bands at 14 k-points) to 2.7 min (bands at 121 k-points) on 16 vCPUs (AMD EPYC), summing to 6.3 min.", "r²SCAN single point with density of states (36 atoms, 54 k-points, 432-point k-mesh for the density of states, spin-polarised): 2.3 min on 16 vCPUs (AMD EPYC).", "r²SCAN+SOC single point with density of states (36 atoms, 54 k-points, 432-point k-mesh for the density of states): 32 min on 16 vCPUs (AMD EPYC).", "r²SCAN+SOC single point with band energies (36 atoms, 54 k-points, bands at 13 k-points): 2.0 min on 16 vCPUs (AMD EPYC).", "Together these used 12 vCPU-hours."]}}